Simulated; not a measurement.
{"formula": "Ba2CePuO6", "space_group": "P2_1/c", "property": "relaxed structure and formation energy", "method": {"name": "r²SCAN", "program": "dft", "known_error": "On compounds of Pa to Cm in our tests, with or without rVV10, it missed over 50 measured formation enthalpies by 0.07 to 0.08 eV per atom and 147 volumes by 2.2% on average."}, "notes": ["A learned potential took the relaxation's first steps, and DFT finished it. No distortion of lower symmetry was looked for, except any that an order of spins or orbitals brings, so the crystal may be unstable against one.", "The values with spin–orbit coupling rest on a further run, with no atom moved and the spins started along c. All the others leave it out. With Pa to Cm we haven't tested the coupling's effect on the formation energy against measurement, and it can differ much between functionals and between programs.", "The hull is built from a list of measured and predicted phases of these elements, in the same method. Most of those were relaxed by a learned potential and then loosely by DFT, which in a few left the potential's cell as it was.", "In our tests the cohesive energies of Th to Cm missed by up to 1 eV per atom.", "The density takes Pu's mass number as 244.", "A label such as O1 counts that element's sites, in the structure's order.", "Through its 9 O, Ba shares faces with 1 Ce and 1 Pu, edges with 6 Ba, 3 Ce and 3 Pu, and corners with 6 Ba. Through its 6 O, Ce shares faces with 2 Ba, edges with 6 Ba, and corners with 6 Pu. Through its 6 O, Pu shares faces with 2 Ba, edges with 6 Ba, and corners with 6 Ce.", "The formation energy is relative to bcc Ba, fcc Ce, distorted δ-Pu (not its usual form, antiferromagnetic in r²SCAN, unlike the real metal) and O₂ molecules.", "A partly filled 5f shell has several states in r²SCAN, and a calculation can end in one that is up to 0.1 eV per atom above the lowest, with another gap and another ranking of the magnetic orders.", "The moments on plutonium are the spins alone, without the orbital moment, which opposes the spin and is usually as large or larger. The real moments on plutonium, and their order, may be quite different, or they may vanish.", "Plutonium has no stable isotope, so this crystal is radioactive.", "With spin–orbit coupling a gap in r²SCAN is usually too narrow, so it needn't be nearer the real one than the gap without.", "r²SCAN can choose the wrong magnetic order, or give one to a crystal that really has none."], "caution": "Some of these results are doubtful; see the notes after them.", "structure": {"cell": {"a": 6.247, "b": 6.199, "c": 10.788, "beta": 125.61}, "sites": [["Ba", "4e", 0.2581, 0.0147, 0.7488], ["Ce", "2a", 0, 0, 0], ["Pu", "2d", 0.5, 0, 0.5], ["O", "4e", 0.1742, 0.0108, 0.2515], ["O", "4e", 0.2781, 0.73, 0.0441], ["O", "4e", 0.3126, 0.2352, 0.0449]], "relaxed_in": "r²SCAN", "before_relaxation": {"source": "a calculated one from the Alexandria database", "space_group": "P2_1/c", "cell": {"a": 6.266, "b": 6.246, "c": 10.808, "beta": 125.35}, "sites": [["Ba", "4e", 0.2566, 0.0183, 0.7502], ["Ce", "2a", 0, 0, 0], ["Pu", "2d", 0.5, 0, 0.5], ["O", "4e", 0.1827, 0.0128, 0.2538], ["O", "4e", 0.2698, 0.7239, 0.0382], ["O", "4e", 0.315, 0.2301, 0.0387]]}}, "values": {"formation_energy_eV_per_atom": -3.386, "energy_above_hull_meV_per_atom": 0, "cohesive_energy_eV_per_atom": 6.22, "band_gap_eV": 0.92, "gap_is_direct": true, "least_direct_gap_eV": 0.92, "density_g_per_cm3": 7.38, "volume_Å3_per_atom": 16.98, "magnetic_order": "ferromagnetic", "kind_of_order_is_decided_in_this_method": false, "net_moment_μB_per_formula_unit": 4.0, "formation_energy_with_spin_orbit_eV_per_atom": -3.408, "band_gap_with_spin_orbit_eV": 0.76, "dimensions_of_bonding": 3, "is_polar": false, "nearest_neighbours_Å": {"Pu–O": 2.22, "Ce–O": 2.25, "Ba–O": 2.7}, "neighbours": {"Ba": "9 O at 2.70 to 3.31 Å [3 more O at 3.55 to 3.58 Å]", "Ce": "6 O (4 at 2.25 and 2 at 2.26 Å) [CeO₆ octahedron]", "Pu": "6 O (2 at 2.22 and 4 at 2.23 Å) [PuO₆ octahedron]", "O1": "1 Pu at 2.23 Å, 1 Ce at 2.26 Å and 3 Ba (1 at 2.70, 1 at 2.99 and 1 at 3.30 Å)", "O2": "1 Pu at 2.22 Å, 1 Ce at 2.25 Å and 3 Ba (1 at 2.74, 1 at 2.89 and 1 at 3.27 Å)", "O3": "1 Pu at 2.23 Å, 1 Ce at 2.25 Å and 3 Ba (1 at 2.76, 1 at 2.87 and 1 at 3.31 Å)"}, "shortest_distances_of_other_pairs_Å": {"Ba–Ce": 3.72, "Ba–Pu": 3.73}, "lowest_mixture_of_other_formulas": [{"formula": "BaCeO3", "space_group": "Pnma", "share_of_atoms": 0.5, "formation_energy_eV_per_atom": -3.428, "structure_is_from": "the Materials Project"}, {"formula": "BaPuO3", "space_group": "Pnma", "share_of_atoms": 0.5, "formation_energy_eV_per_atom": -3.34, "structure_is_from": "the Materials Project"}], "energy_above_that_mixture_meV_per_atom": -2}, "notes_on_the_results": {"notes": ["Learned potentials relaxed some other structures of this formula and put them higher, and DFT didn't calculate them, so one may still be lower. The nearest is in space group Fm-3m, and is estimated to lie about 45 meV per atom higher.", "The relaxed crystal is itself among the listed phases, one from Alexandria.", "The magnetic order is undecided, since the lowest states are too close to rank with confidence.", "The band gap is direct, at Γ. Both edges of the gap belong to the majority spin. The conduction bands are as low at the zone-boundary point k = (0.5, 0.5, −0.5), to within 0.01 eV. r²SCAN puts the filled 5f levels of plutonium too high and the empty ones too low, so the real gap may be much wider than r²SCAN's, as it was by 1.5 to 2 eV in our tests of three dioxides. Here k is in the reciprocal axes of the conventional cell."]}, "run_times": {"relaxation_and_ground_state": ["The learned potential PET-OMat, first guess at the structure, which DFT may not use (20 atoms): 11 s on 4 vCPUs (Intel Xeon).", "r²SCAN single point (20 atoms, 36 k-points, spin-polarised): 3.5 min on 4 vCPUs (Intel Xeon).", "r²SCAN single point, 20 runs (spin-polarised): from 35 s (20 atoms, 72 k-points, light settings) to 17 min (40 atoms, 72 k-points) on 16 vCPUs, summing to 66 min.", "r²SCAN single point (40 atoms, 72 k-points, spin-polarised): 9.1 min on 32 vCPUs (Intel Xeon).", "r²SCAN relaxation (20 atoms, 60 k-points, spin-polarised, 7 steps): 2.9 min on 16 vCPUs (Intel Xeon).", "r²SCAN single point with band energies, 3 runs (20 atoms, spin-polarised): from 68 s (36 k-points, bands at 16 k-points) to 5.7 min (144 k-points, bands at 141 k-points) on 16 vCPUs (Intel Xeon), summing to 9.8 min.", "r²SCAN+SOC single point with band energies, 2 runs (20 atoms, 36 k-points): 6.8 min (bands at 16 k-points) and 29 min (with a search for the band edges over many further k-points) on 16 vCPUs (Intel Xeon).", "Together these used 36 vCPU-hours."]}}